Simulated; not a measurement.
{"formula": "PuCuAsO", "space_group": "P4/nmm", "property": "relaxed structure and formation energy", "method": {"name": "r²SCAN", "program": "dft", "known_error": "On compounds of Pa to Cm in our tests, with or without rVV10, it missed over 50 measured formation enthalpies by 0.07 to 0.08 eV per atom and 147 volumes by 2.2% on average."}, "notes": ["A learned potential took the relaxation's first steps, and DFT finished it. No distortion of lower symmetry was looked for, except any that an order of spins or orbitals brings, so the crystal may be unstable against one.", "The values with spin–orbit coupling rest on a further run, with no atom moved and the spins started along c. All the others leave it out. With Pa to Cm we haven't tested the coupling's effect on the formation energy against measurement, and it can differ much between functionals and between programs.", "The hull is built from a list of measured and predicted phases of these elements, in the same method. Most of those were relaxed by a learned potential and then loosely by DFT, which in a few left the potential's cell as it was.", "In our tests the cohesive energies of 22 transition metals missed by 0.4 eV per atom on average, and a compound carries its elements' errors in proportion.", "In our tests the cohesive energies of Th to Cm missed by up to 1 eV per atom.", "The density takes Pu's mass number as 244.", "The states at the Fermi level are averaged over about 0.1 eV.", "Our list of phases has no other structure of this formula, so none was compared.", "A partly filled 5f shell has several states in r²SCAN, and a calculation can end in one that is up to 0.1 eV per atom above the lowest, with another gap and another ranking of the magnetic orders. In our tests, r²SCAN's volumes for metals with moments on plutonium ran from 6% too small to 10% too large.", "The moments on plutonium are the spins alone, without the orbital moment, which opposes the spin and is usually as large or larger. The real moments on plutonium, and their order, may be quite different, and in many such metals they vanish. With five 5f electrons plutonium's real moment is about 1 μB at most, and with six it is zero, so a larger spin here doesn't mean a larger real moment.", "Plutonium has no stable isotope, so this crystal is radioactive.", "DFT can miss strong correlation in the 5f bands of plutonium, so the real states at the Fermi level may be quite different.", "r²SCAN can give a metal moments that are too large, or that the real one lacks, and can choose the wrong order."], "caution": "Some of these results are doubtful; see the notes after them.", "structure": {"origin_choice": 2, "cell": {"a": 3.886, "c": 8.464}, "sites": [["Pu", "2c", 0.25, 0.25, 0.3514], ["Cu", "2a", 0.75, 0.25, 0], ["As", "2c", 0.25, 0.25, 0.8248], ["O", "2b", 0.75, 0.25, 0.5]], "relaxed_in": "r²SCAN", "before_relaxation": {"source": "a calculated one from the Alexandria database", "space_group": "P4/nmm", "origin_choice": 2, "cell": {"a": 3.893, "c": 8.406}, "sites": [["Pu", "2c", 0.25, 0.25, 0.3536], ["Cu", "2a", 0.75, 0.25, 0], ["As", "2c", 0.25, 0.25, 0.8208], ["O", "2b", 0.75, 0.25, 0.5]]}}, "values": {"formation_energy_eV_per_atom": -1.799, "energy_above_hull_meV_per_atom": 0, "cohesive_energy_eV_per_atom": 5.01, "band_gap_eV": 0.0, "states_at_fermi_level_per_eV_per_atom": 0.72, "unenhanced_sommerfeld_coefficient_mJ_per_K2_per_mol_of_atoms": 1.71, "density_g_per_cm3": 10.35, "volume_Å3_per_atom": 15.98, "magnetic_order": "ferromagnetic", "kind_of_order_is_decided_in_this_method": false, "net_moment_μB_per_formula_unit": 4.32, "formation_energy_with_spin_orbit_eV_per_atom": -1.804, "band_gap_with_spin_orbit_eV": 0.0, "states_at_fermi_level_with_spin_orbit_per_eV_per_atom": 0.76, "dimensions_of_bonding": 3, "is_polar": false, "nearest_neighbours_Å": {"Pu–O": 2.31, "Cu–As": 2.44}, "neighbours": {"Pu": "4 O at 2.31 Å and 4 As at 3.13 Å", "Cu": "4 As at 2.44 Å and 4 Cu at 2.75 Å [CuAs₄ tetrahedron, angles 105 to 112°]", "As": "4 Cu at 2.44 Å and 4 Pu at 3.13 Å", "O": "4 Pu at 2.31 Å"}, "shortest_distances_of_other_pairs_Å": {"Pu–Cu": 3.55, "Pu–Pu": 3.73}, "lowest_mixture_of_other_formulas": [{"formula": "Pu13O24", "space_group": "P1", "share_of_atoms": 0.385, "formation_energy_eV_per_atom": -3.567, "structure_is_by_analogy": true}, {"formula": "PuCuAs2", "space_group": "P4/nmm", "share_of_atoms": 0.292, "formation_energy_eV_per_atom": -0.791, "structure_is_by_analogy": true}, {"formula": "Pu2Cu4As5", "space_group": "I4/mmm", "share_of_atoms": 0.229, "formation_energy_eV_per_atom": -0.583, "structure_is_by_analogy": true}, {"formula": "Cu", "share_of_atoms": 0.094}], "energy_above_that_mixture_meV_per_atom": -60}, "notes_on_the_results": {"notes": ["Through its 4 As and 4 O, Pu shares faces with 4 Pu, edges with 4 Pu and 4 Cu, and corners with 4 Pu and 8 Cu. Through its 4 As, Cu shares edges with 4 Pu and 4 Cu, and corners with 8 Pu and 4 Cu (Cu–As–Cu 105°).", "The formation energy is relative to distorted δ-Pu (not its usual form, antiferromagnetic in r²SCAN, unlike the real metal), fcc Cu, black As (not its usual form) and O₂ molecules.", "The relaxed crystal is itself among the listed phases, one from Alexandria.", "The magnetic order is undecided, since the lowest states are too close to rank with confidence.", "A distortion to a lower symmetry shifts atoms by up to 0.03 Å, which is averaged out in the structure that is given. Before that averaging, Pu has 4 O (3 at 2.31 and 1 at 2.33 Å)."]}, "run_times": {"relaxation_and_ground_state": ["The learned potential PET-OMat, first guess at the structure, which DFT may not use (8 atoms): 7 s on 4 vCPUs (AMD EPYC).", "r²SCAN single point, 5 runs (8 atoms, spin-polarised): from 33 s (72 k-points) to 2.2 min (648 k-points) on 4 vCPUs (Intel Xeon), summing to 6.6 min.", "r²SCAN single point, 9 runs (spin-polarised): from 11 s (16 atoms, 196 k-points, light settings) to 2.8 min (16 atoms, 192 k-points, light settings) on 16 vCPUs, summing to 9.4 min.", "r²SCAN relaxation, 5 runs (spin-polarised): from 1.7 min (8 atoms, 294 k-points, 6 steps) to 15 min (16 atoms, 168 k-points, 9 steps) on 16 vCPUs, summing to 34 min.", "r²SCAN single point with band energies (8 atoms, 648 k-points, bands at 436 k-points, spin-polarised): 2.1 min on 16 vCPUs (Intel Xeon).", "r²SCAN single point with density of states (8 atoms, 144 k-points, 1,152-point k-mesh for the density of states, spin-polarised): 42 s on 16 vCPUs (Intel Xeon).", "r²SCAN+SOC single point with density of states (8 atoms, 144 k-points, 1,152-point k-mesh for the density of states): 11 min on 16 vCPUs (Intel Xeon).", "Together these used 16 vCPU-hours."]}}